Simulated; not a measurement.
{"material": "amorphous Ge₃₉Ba₃₇Si₂₄ oxide", "nominal_atomic_percent": {"Ba": 14.07, "Ge": 14.83, "O": 61.98, "Si": 9.13}, "how_its_cells_were_made": "The learned potential PET-MAD-S 1.6 cooled 6 melts of about 100 atoms (starting temperature 3700 to 4300 K) at 81 to 95 K/ps, with its pressure corrected to DFT's, to 45% of their starting temperature, and then to 300 K in a few ps. VASP, in r²SCAN+rVV10 without spin, then relaxed each glass's atoms and volume at 0 K. Springs kept the hot anions from pairing. So fast a quench leaves more disorder than a real glass has, and the composition may really crystallise or unmix.", "cell": "Number 4 of 6. One cell's values scatter about the glass's.", "atoms_in_the_cell": {"Ba": 14, "Ge": 14, "O": 60, "Si": 9}, "structure": {"method": "A learned potential's quench, last relaxed in r²SCAN+rVV10 by our DFT code.", "cubic_cell_side_angstrom": 11.549, "positions_angstrom": {"Ba": [[8.54, 2.04, 9.97], [1.25, 2.8, 3.46], [9.27, 4.72, 4.64], [4.94, 10.15, 9.69], [5.85, 5.67, 9.99], [10.41, 0.3, 1.69], [5.04, 4.79, 3.09], [1.55, 0.45, 10.35], [0.67, 4.52, 10.41], [11.39, 9.22, 3.93], [5.19, 2.02, 6.89], [0.46, 10.77, 7.12], [2.57, 4.55, 6.76], [7.25, 8.47, 3.78]], "Ge": [[10.34, 6.2, 2.03], [11.49, 8.33, 0.15], [7.35, 10.21, 0.7], [11.0, 2.46, 6.9], [8.54, 0.57, 5.62], [5.17, 7.67, 1.09], [5.41, 1.18, 0.78], [9.01, 9.2, 6.79], [3.82, 9.36, 5.97], [9.51, 9.97, 10.01], [8.81, 4.8, 7.94], [2.68, 0.51, 5.0], [11.35, 6.77, 7.06], [3.17, 8.57, 3.41]], "O": [[10.11, 11.5, 10.56], [10.38, 2.79, 2.84], [6.19, 6.31, 0.99], [7.42, 4.57, 6.83], [2.63, 5.77, 0.01], [2.97, 2.15, 5.5], [7.41, 0.89, 6.84], [8.26, 4.73, 9.55], [8.87, 10.34, 5.42], [2.87, 9.75, 2.12], [8.35, 10.36, 2.04], [0.68, 8.13, 7.89], [0.1, 5.42, 2.99], [8.15, 0.94, 3.91], [7.96, 9.57, 10.73], [3.1, 8.02, 6.92], [0.06, 3.52, 5.7], [6.64, 0.18, 11.53], [0.98, 0.23, 4.8], [0.4, 1.67, 8.12], [4.21, 1.06, 9.39], [2.43, 5.08, 4.16], [9.29, 10.15, 8.24], [10.16, 1.1, 6.03], [10.42, 8.36, 6.27], [11.14, 9.42, 1.39], [3.43, 0.49, 3.38], [2.54, 2.72, 10.6], [3.98, 0.18, 0.8], [1.69, 7.48, 3.19], [4.22, 7.37, 2.51], [7.6, 8.23, 6.64], [1.48, 0.46, 1.52], [2.31, 9.36, 4.83], [10.35, 2.9, 0.13], [5.17, 2.61, 11.34], [0.49, 6.54, 5.37], [5.94, 1.55, 2.4], [5.31, 9.35, 7.06], [4.49, 3.67, 8.95], [0.49, 5.48, 8.03], [4.67, 8.86, 4.48], [7.2, 3.41, 3.78], [6.37, 8.06, 9.07], [5.96, 9.26, 1.24], [6.82, 6.09, 4.69], [2.77, 7.1, 9.28], [11.03, 6.64, 0.48], [9.64, 3.23, 7.79], [4.19, 7.95, 11.2], [5.02, 4.42, 5.74], [5.67, 6.58, 7.07], [10.63, 8.66, 10.19], [1.62, 8.32, 11.28], [2.42, 9.8, 8.81], [9.24, 4.87, 1.68], [3.57, 11.13, 6.25], [9.58, 7.27, 3.13], [8.23, 2.33, 1.53], [9.62, 6.12, 7.11]], "Si": [[7.4, 2.07, 2.97], [6.2, 8.06, 7.51], [2.74, 7.19, 10.93], [4.03, 2.54, 10.02], [6.23, 5.43, 6.03], [1.25, 6.12, 3.97], [2.87, 11.37, 2.01], [2.25, 8.28, 8.28], [9.63, 3.28, 1.51]]}}, "density": {"method": "The volume that VASP's r²SCAN+rVV10 gave after the learned potential's quench.", "known_error": "It was 4% from the measured density (root mean square) in 45 oxide glasses and dense films.", "g_per_cm3": 4.48}, "thermal_conductivity": {"method": "Calculated by the harmonic theory of Allen and Feldman, in r²SCAN+rVV10 without spin, by our plane-wave PAW DFT code. That relaxed the cell's atoms again at its volume, to 0.003 eV/Å, and found its force constants by perturbation theory, at 500 eV and Γ. They were interpolated to 4×4×4 wavevectors, with the long-ranged forces of the Born charges. A mode's diffusivity sums its couplings to the others by the heat flux, and we gave that sum's delta function a Gaussian's standard deviation of 1 meV, which is four spacings of the lower half of the modes. The modes have Bose–Einstein statistics, and the structure is frozen at every temperature. Anharmonicity, the long free paths of sound waves, any electrons' heat and a film's interfaces are left out.", "known_error": "It usually reads low, and it failed its check on films. For about 55 bulk oxide glasses at room temperature, it gave a median 0.8 of the measured value, and 0.65 to 1.1 for eight in ten. About a quarter of those were measured as diffusivities, which we multiplied by our own heat capacities. For 19 oxide and nitride films the median was 0.8 too, but that range was 0.5 to 1.6, and it predicted the changes between one laboratory's films no better than assuming none. In–Zn and In–Ga–Zn oxides read 0.45 to 0.75, and no oxide of Hf or Zr could be checked. Other temperatures are nearly unchecked, and the cold values can be much lower still, as Si₃N₄'s was at 100 K.", "at_300_k_w_per_m_k": 0.484, "along_x_y_and_z_at_300_k_w_per_m_k": [0.47, 0.488, 0.495], "by_temperature_w_per_m_k": {"100 K": 0.322, "150 K": 0.392, "200 K": 0.435, "250 K": 0.463, "300 K": 0.484, "400 K": 0.512, "500 K": 0.528, "600 K": 0.539}}, "dielectric_response": {"method": "Perturbation theory in r²SCAN+rVV10 by our DFT code, on a shifted 2×2×2 mesh, with the ions' part from the harmonic modes at Γ. One soft mode can dominate that part in a cell.", "known_error": "These weren't themselves checked against measurements. In 356 oxide cells both constants were a median 2% above those of a method in VASP, whose static constant erred by about 25% against measured oxides. That one was 1.6 to 1.8 times too high for five of nine films with much La or Zr, and only 0.4 to 0.6 of the four highest measured constants, those of Nb₂O₅, SrTa₂O₆, LaLuO₃ and a bismuth borate.", "electronic_dielectric_constant": 2.95, "static_dielectric_constant": 9.69, "mean_born_charges_e": {"Ba": 2.66, "Ge": 3.27, "O": -1.85, "Si": 3.11}}, "run_times": ["r²SCAN+rVV10 relaxation, perturbation theory with a field and Allen–Feldman sums in our DFT code (97 atoms): 568 s on 16 vCPUs (AMD EPYC)."]}